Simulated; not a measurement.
{"formula": "NaUO3Cl", "space_group": "P2_1/m", "property": "refractive index and optical absorption", "method": {"name": "r²SCAN with spin–orbit coupling, by independent particles, with the shift that would give HSE06's gap without the coupling, and without excitons, local fields or phonons", "program": "dft", "known_error": "In our tests it missed 15 measured gaps of compounds of Tl, Pb or Bi by 0.4 eV on average, mostly too low, and eight refractive indices were 4% too high."}, "notes": ["Each transition is smeared by 0.1 eV, which limits how well an onset is placed.", "The onsets share the error of HSE06's gap.", "The remaining notes are on the crystal's structure and ground state.", "Where empty 5f levels set the gap, that in r²SCAN+rVV10 can be far narrower than a hybrid functional's, and we haven't tested it against measurement.", "With spin–orbit coupling a gap in r²SCAN+rVV10 is usually too narrow, so it needn't be nearer the real one than the gap without."], "values": {"refractive_index_at_long_wavelengths": 1.88, "electronic_permittivity": 3.55, "refractive_index_at_589_nm": 1.95, "refractive_index_at_589_nm_by_polarisation": {"at 4° from c": 1.89, "nearly perpendicular to the bc plane": 1.91, "along b": 2.03}, "birefringence_at_long_wavelengths": 0.117, "birefringence_at_589_nm": 0.145, "abbe_number": 18, "onset_of_direct_absorption_at_1_per_μm_eV": 3.44, "onset_above_band_gap_eV": 0.12, "onset_of_direct_absorption_at_10_per_μm_eV": 3.71, "direct_absorption_at_589_nm_per_μm": 0, "efficiency_of_an_ideal_solar_cell_0.5_μm_thick_by_direct_absorption_percent": 1.4}, "structure": {"cell": {"a": 6.15, "b": 4.009, "c": 8.674, "beta": 94.12}, "sites": [["Na", "2e", 0.118, 0.25, 0.1841], ["U", "2e", 0.3981, 0.25, 0.8262], ["O", "2e", 0.1237, 0.25, 0.8974], ["O", "2e", 0.5156, 0.25, 0.0859], ["O", "2e", 0.6678, 0.25, 0.7525], ["Cl", "2e", 0.7736, 0.25, 0.3866]], "relaxed_in": "r²SCAN+rVV10", "starting_structure": "a calculated one, made by putting other elements into a structure from the Materials Project or the Crystallography Open Database and relaxing it with the learned potential PET-OMat"}, "ground_state": {"method": "r²SCAN+rVV10", "program": "dft", "energy_above_hull_meV_per_atom": 22, "magnetic_order": "none"}, "notes_on_the_results": {"notes": ["Every transition is moved up by 1.58 eV, which without the coupling would make the least direct gap 3.88 eV, as in HSE06. The coupling narrows r²SCAN's least direct gap by 0.45 eV, to 1.86 eV, which the shift makes 3.44 eV. It narrows r²SCAN's band gap by 0.46 eV, and the same change turns the 3.78 eV in HSE06 into 3.32 eV.", "Some polarisation reaches 1 per μm at 3.44 eV, and at 4.37 eV all of them do, a spread of 0.94 eV. The first polarisation lies along b and the last at 20° from a, 90° apart.", "Up to 10 eV, the mean ε₂, smoothed by 0.1 eV, has peaks of 2.1 at 3.9 eV, 2.1 at 4.9 eV and 2.1 at 8.9 eV.", "Without the coupling, by the same functional and shift, absorption would reach 1 per μm at 3.88 eV, which is 0.10 eV above its band gap of 3.78 eV; the spread between polarisations would be 0.61 eV; the index at 589 nm would be 1.94; the Abbe number would be 19.9; a film's efficiency would be 0.1%.", "Local fields would lower the index and the absorption most for light polarised perpendicular to its layers. In our tests on four layered semiconductors, that index less the one within the layers was 0.2 to 0.6 too high, so a large birefringence may be half the real one, and a small one many times too small or of the wrong sign. With an empty 5f shell, the real absorption can begin far under HSE06's gap. UO₃'s begins about 1 eV under it (Wei et al., Chem. Sci. 16, 6744, 2025), and uranyl salts absorb from 2.5 eV (Skrodzki et al., Sci. Rep. 8, 11629, 2018), though our HSE06 gives UO₂F₂ a gap of 5.0 eV. r²SCAN misplaces the f levels of uranium, so the transitions from or to them are unreliable.", "A uranyl group also absorbs light from about 2.5 eV (Skrodzki et al., 2018, Sci. Rep. 8, 11629), by an excitation within the group, which a band gap leaves out."]}, "run_times": {"this_property": ["r²SCAN single point, 2 runs (12 atoms): 11 s (192 k-points) and 14 s (48 k-points) on 4 vCPUs.", "r²SCAN single point with band energies (12 atoms, 48 k-points, bands at 109 k-points): 13 s on 16 vCPUs (Intel Xeon).", "r²SCAN single point with band energies (12 atoms, 48 k-points, bands at 47 k-points): 7 s on 4 vCPUs (AMD EPYC).", "HSE06 single point with band energies (12 atoms, 48 k-points, bands at 7 k-points): 3.5 min on 16 vCPUs (Intel Xeon).", "r²SCAN+SOC single point with band energies (12 atoms, 48 k-points, with a search for the band edges over many further k-points): 14 s on 16 vCPUs (Intel Xeon).", "r²SCAN+SOC single point with independent-particle optics (12 atoms, 80 k-points, 2,160-point k-mesh for the optics, 134 empty bands): 31 min on 32 vCPUs (Intel Xeon).", "r²SCAN single point with independent-particle optics (12 atoms, 80 k-points, 2,160-point k-mesh for the optics, 115 bands): 92 s on 16 vCPUs (Intel Xeon).", "r²SCAN single point with independent-particle optics (12 atoms, 80 k-points, 115 bands, k·p interpolation between the k-points): 1.8 min on 4 vCPUs (Intel Xeon).", "Together these used 18 vCPU-hours."]}}